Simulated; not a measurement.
{"formula": "KTl2ReF8", "space_group": "P2/m", "property": "Bader charges", "method": {"name": "r²SCAN, with Bader's analysis of the density", "program": "our DFT code", "known_error": "In our tests on over 100 crystals, our DFT code's and VASP's mean charges of an element differed by 0.01 e in the median, and by about 0.3 e at most, in perchlorates, where our DFT code's match a calculation with all the electrons."}, "notes": ["Sites are numbered by element in the order of the structure's list, and are given only where an element's atoms differ by 0.05 e or more.", "A Bader charge is not an oxidation state: in a salt it's usually smaller, and in an alloy it also counts how the atoms share the space.", "Our own script averages the atoms' charges, and gives any maximum of the density on a bond between two like atoms of a non-metal or metalloid to those atoms.", "The values leave out spin–orbit coupling.", "The remaining notes are on the crystal's structure and ground state.", "The magnetic orders were compared without spin–orbit coupling, which is strong on Re, and can change which is lowest.", "r²SCAN can choose the wrong magnetic order, or give one to a crystal that really has none."], "caution": "The crystal's structure or ground state is in some doubt; see the notes after the results.", "structure": {"cell": {"a": 4.743, "b": 7.895, "c": 6.611, "beta": 94.59}, "sites": [["K", "1a", 0, 0, 0], ["Tl", "2l", 0.5, 0.2405, 0.5], ["Re", "1b", 0, 0.5, 0], ["F", "2m", 0.4209, 0, 0.2753], ["F", "2n", 0.3445, 0.5, 0.1579], ["F", "4o", 0.1175, 0.3198, 0.8332]], "relaxed_in": "r²SCAN", "starting_structure": "a calculated one from the Alexandria database"}, "values": {"mean_charges_e": {"K": 0.92, "Tl": 0.86, "Re": 2.91, "F": -0.69}, "charges_of_unlike_sites_e": {"F1": -0.81, "F2": -0.63, "F3": -0.67}, "mean_basin_volumes_Å3": {"K": 21.4, "Tl": 33.4, "Re": 10.2, "F": 16.7}}, "ground_state": {"method": "r²SCAN", "program": "our DFT code", "energy_above_hull_meV_per_atom": 80, "magnetic_order": "antiferromagnetic", "kind_of_order_is_decided_in_this_method": false}, "notes_on_the_results": {"notes": ["The basins leave out 6% of the cell, where the density is under 0.001 electrons per bohr³.", "The remaining notes are on the crystal's structure and ground state.", "The magnetic order is undecided, since the lowest states are too close to rank with confidence.", "The gap depends on the order: in r²SCAN and on the same k-points, another state, with a net moment of 2.0 μB per formula unit, has a gap that is 0.15 eV narrower.", "Without a U, the gap in r²SCAN of a compound with moments on an open d shell can be several times too narrow."]}, "run_times": {"this_property": ["Our DFT code, r²SCAN single point with Bader charges (24 atoms, 80 k-points, spin-polarised): 33 s on 16 vCPUs (Intel Xeon)."]}}